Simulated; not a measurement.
{"what": "The least recoil energy that knocks OH off a surface, as in sputtering and in the ion step of plasma atomic layer etching", "surface": "a rearranged form of amorphous SiO₂ with OH", "kick": "It's given to the group OH, led by its O, along the outward normal. All its atoms get the same velocity, whereas a real collision usually hits one. Of a recoil of the O alone, only 94% would be the motion of the group as a whole, so its threshold could be quite different.", "series": "Other records change the material, its ending, the modifier, its coverage, the kicked atoms or the angle.", "method": "Born–Oppenheimer molecular dynamics in plane-wave PAW DFT, with r²SCAN in VASP, a cutoff of 400 eV and no dipole correction. It has Γ alone, Gaussian smearing of 0.08 eV, whose free energy it follows, and the PAW files H, O and Si.", "search": "The kicked atoms are given one common velocity, and the rest start still, at 0 K. Velocity Verlet moves them on VASP's forces, with no thermostat and a time step that keeps each move under about 0.1 Å. As bonds stretch, the electrons are solved again from spin-polarised starts, and a lower state is taken. A trial near the threshold then goes back to about where that state became the lower. The energy that it still gains is added to the outward motion of the kicked atoms and their ligands. A trial ends once the leading atom has turned back, or has come clear, with whatever it carries, by 2.5 Å more than the covalent radii's sum and at least 4 Å, or by 0.8 Å less once it's over the whole slab and pulled by under 0.2 eV/Å. One that does neither in 1.6 ps or 700 steps, or that nears the slab's next image, counts as not leaving. One that is clear counts as leaving if it has energy to spare. That is its kinetic energy along the normal, less the binding that remains and the numerical drift of the total energy, of which a hot molecule, or one with atoms that weren't kicked, is charged only its rise's share. The binding comes from the slab and the fragment calculated apart, each neutral and as it stands. Kicks are tried until one that takes it off and one that doesn't lie within 6%. That assumes that a stronger kick never does less, which can fail where the atom runs into others or can take them with it. Where that seemed likely, a weaker kick was tried too.", "limits": "This is one site and one direction, and counts only the first flight. What leaves is taken to be neutral, and the electrons stay in their lowest state that was found. Their total spin is free to change, which a real flight may be too quick for, and would then cost more. There are no vibrations, which would spread the threshold, and no spin–orbit coupling, which would lower it for a heavy open-shell atom. It isn't the ion energy at which sputtering begins, since an ion passes on only part of its energy, and that has to be turned outwards.", "check_against_measurements": "Three thresholds in r²SCAN were checked against electron-beam damage. A threshold's largest part is the energy to free an atom, which was checked by 24 elements' cohesive energies, without zero-point or spin–orbit terms. In r²SCAN those are a mean of 0.36 eV (6%) off, and the differences between elements 0.51 eV (25%), of which 94% have the right sign. The three thresholds meet the marks that were set beforehand, and those differences miss theirs, of 20%. Neither check has a surface of this sort, so it's unchecked.", "slab": "H₁₂O₆₀Si₂₉, over 145 Å². The slab was cut from a glass that the learned potential PET-MAD-S 1.6 quenched from the melt, and that r²SCAN+rVV10 relaxed to zero stress. Its lower part is held, and the cut bonds there are capped with H or OH. That potential chose which silanols to condense, and annealed the top, and r²SCAN+rVV10 then chose among several forms. This is one patch of 1.5 nm² of one glass, whose sites differ from each other and from other patches'. It has strained small rings, and hollows about 5 Å deep. All that, and any count in its name, describes the surface as it was first made. A further search with nothing added, on learned potentials and then in DFT, found a rearranged form, which is the start here. Its energy against the first, in eV a cell, is -1.62 in r²SCAN+rVV10, -2.00 in RPBE and -1.62 in rev-vdW-DF2. Back bonds broken: 3 Si–O. New ones: 2 Si–O. A real surface needn't have this form. Its lattice is r²SCAN+rVV10's, from our DFT code. Its free atoms were relaxed in r²SCAN in VASP, to a largest force of 0.03 eV/Å.", "threshold_in_r²SCAN": {"eV": 7.08, "between_eV": [6.923, 7.304], "found": "where the spare energy vanishes, by interpolation", "the_O_leaves_just_above_it_as": "OH", "ratio_to_the_frozen_removal_energy": 1.17}, "the_kicked_atoms": {"about": "In r²SCAN, before the kick. Bonds are judged by distance, up to 1.25 times the covalent radii's sum, but none is counted between a compound's cations, and only one for an H on a non-metal. Bader's charges scatter by about 0.1 e between like atoms.", "kicked_mass_Da": 17.0, "depth_of_the_O_under_the_highest_atom_Å": 0.31, "bonds_to_the_rest_Å": {"O–Si": [1.62]}, "bonds_within_the_group_Å": {"O–H": [0.96]}, "Bader_charges_e": {"the_kicked_O": -1.49, "the_whole_group": -0.79, "mean_of_the_atoms_that_hold_it": {"Si": 3.22}}, "the_slab's_gap_on_these_k_points_eV": 6.51}, "frozen_removal_energy": {"about": "The energy to take the kicked atoms far away with every atom frozen, theirs and the slab's, as single points on the r²SCAN structure. The slab and the free atoms are each neutral, and each the lowest that a few starting spins led to. The other methods start from r²SCAN's electronic states, and only rVV10 has long-range dispersion. Nothing relaxes, so it's more than a desorption energy.", "eV": {"r²SCAN": 6.06, "r²SCAN+rVV10": 6.11, "PBEsol": 6.36, "RPBE": 5.69, "HSE06": 6.01}, "the_methods": "agree that it costs energy", "spread_eV": 0.67, "spread_%_of_r²SCAN's": 11.1, "moments_in_r²SCAN_μB": {"free OH": 1, "the slab that is left": 1.0}}, "trials_in_r²SCAN": [{"kick_eV": 6.923, "outcome": "OH comes clear, but would fall back", "after_fs": 104, "steps_calculated": 90, "highest_rise_of_the_group's_centre_Å": 2.74, "kinetic_energy_along_the_normal_eV": 0.03, "binding_that_remains_eV": 0.11, "spare_eV": -0.19, "gained_by_changes_of_spin_state_eV": 0.02, "drift_of_the_total_energy_%_of_the_kick": 1.5}, {"kick_eV": 7.304, "outcome": "OH leaves", "after_fs": 66, "steps_calculated": 57, "highest_rise_of_the_group's_centre_Å": 2.82, "kinetic_energy_along_the_normal_eV": 0.5, "binding_that_remains_eV": 0.13, "spare_eV": 0.28, "gained_by_changes_of_spin_state_eV": 0.01, "drift_of_the_total_energy_%_of_the_kick": 1.2}, {"kick_eV": 8.781, "outcome": "OH leaves", "after_fs": 41, "steps_calculated": 32, "highest_rise_of_the_group's_centre_Å": 2.67, "kinetic_energy_along_the_normal_eV": 2.19, "binding_that_remains_eV": 0.13, "spare_eV": 1.98, "gained_by_changes_of_spin_state_eV": 0.33, "drift_of_the_total_energy_%_of_the_kick": 0.9}], "the_slowest_flight_that_left": {"about": "In r²SCAN, after the kick of 7.304 eV. The rise, the kinetic energy and the pull are along the normal, for the centre of mass of the kicked atoms with any ligands that hung on them, less any that have broken away. Their moment is that within the PAW spheres, which hold only part of it.", "columns": ["fs", "rise_Å", "kinetic_energy_eV", "the_cell's_potential_energy_eV", "pull_back_eV_per_Å", "moment_μB"], "rows": [[6.19, 0.53, 5.46, 1.78, 4.8, 0.0], [13.68, 1.05, 3.17, 3.77, 3.95, 0.0], [22.63, 1.51, 1.68, 5.16, 2.29, 0.43], [36.13, 2.01, 0.91, 5.84, 0.95, 0.64], [54.13, 2.52, 0.59, 6.14, 0.4, 0.69]], "hardest_pull_eV_per_Å": 4.8, "at_a_rise_of_Å": 0.53, "as_OH_comes_clear": {"angle_from_the_normal_deg": 32, "kinetic_energy_of_its_sideways_motion_eV": 0.19, "kinetic_energy_of_its_rotation_and_vibration_eV": 0.0, "kinetic_energy_of_the_slab_eV": 0.38, "largest_move_of_an_atom_of_the_slab_Å": 1.1}}, "tests_of_the_method": {"The frozen removal energy in r²SCAN on a shifted 2×2 mesh": {"eV": 6.06, "difference_eV": 0.0, "difference_%": 0.0}}, "structure": {"about": "In Å, with atoms counted from 0.", "cell": [[12.048, 0.0, 0.0], [-0.184, 12.041, 0.0], [0.0, 0.0, 25.2]], "symbols": ["O", "Si", "Si", "Si", "O", "Si", "O", "O", "O", "O", "O", "O", "O", "O", "O", "O", "Si", "Si", "Si", "Si", "Si", "O", "O", "O", "O", "O", "H", "H", "O", "O", "H", "H", "H", "H", "Si", "Si", "O", "O", "O", "O", "O", "Si", "O", "O", "O", "O", "Si", "Si", "O", "Si", "Si", "O", "O", "O", "Si", "O", "O", "Si", "O", "O", "Si", "O", "Si", "Si", "Si", "O", "Si", "O", "O", "O", "O", "O", "H", "O", "O", "H", "O", "H", "O", "O", "Si", "O", "O", "Si", "Si", "O", "O", "Si", "O", "Si", "Si", "O", "O", "O", "O", "H", "H", "O", "O", "H", "O"], "positions": [[8.161, 3.645, 3.092], [6.606, 3.958, 3.436], [6.571, 8.685, 3.449], [0.771, 0.764, 3.654], [7.192, 10.182, 3.744], [9.444, 3.98, 4.027], [5.076, 8.57, 4.086], [7.549, 7.546, 4.092], [5.941, 2.668, 4.148], [2.237, 0.405, 4.21], [6.488, 5.182, 4.481], [9.145, 0.083, 4.704], [11.695, 0.874, 4.784], [9.067, 5.368, 4.81], [3.884, 10.753, 4.875], [9.703, 2.679, 4.951], [7.654, 6.183, 4.968], [7.948, 10.878, 5.0], [10.2, 1.178, 5.301], [4.285, 9.267, 5.312], [3.326, 0.06, 5.346], [8.806, 9.659, 5.647], [2.968, 8.441, 5.835], [6.863, 11.426, 6.101], [5.329, 9.28, 6.562], [2.308, 11.819, 6.685], [5.891, 4.253, 2.189], [6.495, 8.504, 2.0], [0.771, 2.226, 2.933], [0.269, 11.59, 2.618], [10.634, 4.226, 3.212], [2.94, 4.14, 3.884], [1.397, 2.37, 2.221], [11.44, 11.547, 2.236], [2.838, 4.259, 5.332], [5.25, 2.552, 5.595], [4.427, 1.181, 5.623], [2.692, 5.837, 5.59], [4.24, 3.75, 5.96], [1.638, 3.428, 6.064], [7.47, 6.446, 6.534], [2.988, 7.021, 6.621], [6.451, 2.625, 6.633], [10.242, 1.146, 6.939], [4.473, 6.906, 7.281], [11.49, 3.356, 7.556], [1.057, 3.207, 7.571], [7.003, 11.562, 7.72], [8.807, 3.273, 7.67], [10.196, 2.462, 7.91], [7.376, 2.547, 7.915], [1.879, 6.963, 7.781], [7.714, 0.981, 8.177], [8.122, 10.458, 8.106], [2.08, 0.229, 8.182], [1.452, 1.738, 8.133], [0.835, 11.173, 8.734], [11.448, 10.44, 9.0], [5.598, 11.388, 8.502], [3.216, 12.342, 9.127], [1.429, 5.95, 8.959], [11.942, 6.347, 9.292], [4.663, 11.926, 9.729], [9.528, 2.719, 10.865], [2.034, 7.299, 11.504], [5.57, 1.111, 10.502], [11.432, 7.494, 10.338], [2.315, 6.232, 10.295], [2.743, 8.721, 11.174], [11.536, 8.975, 9.698], [1.616, 4.403, 8.521], [10.465, 2.359, 12.127], [10.645, 1.436, 12.332], [4.46, 10.721, 10.797], [2.714, 6.796, 12.887], [2.558, 5.898, 13.195], [10.57, 11.346, 10.011], [10.368, 12.261, 9.755], [8.039, 2.091, 11.045], [10.207, 2.069, 9.5], [9.229, 9.617, 7.243], [10.699, 10.211, 7.556], [9.182, 8.077, 7.729], [5.215, 8.247, 7.844], [7.938, 7.067, 7.936], [6.652, 7.896, 8.474], [4.304, 8.837, 9.035], [4.212, 9.132, 10.622], [9.959, 7.009, 10.807], [8.878, 5.816, 10.528], [6.489, 2.438, 10.647], [7.601, 5.96, 11.534], [5.32, 8.238, 11.435], [5.816, 3.429, 11.723], [8.368, 5.946, 8.995], [6.276, 4.275, 11.849], [7.025, 6.732, 11.407], [6.597, 3.164, 9.185], [9.49, 4.337, 10.756], [4.995, 7.885, 12.274], [0.423, 7.482, 11.601]], "held_atoms": [0, 1, 2, 3, 4, 5, 6, 7, 8, 9, 10, 11, 12, 13, 14, 15, 16, 17, 18, 19, 20, 21, 22, 23, 24, 25, 26, 27, 28, 29, 30, 31, 32, 33], "kicked_atoms": [74, 75], "direction_of_the_kick": [0, 0, 1], "moves_of_over_0.2_Å_by_the_end_of_the_trial_at_7.304_eV": {"O 51": [0.16, -0.02, 0.2], "O 61": [0.13, 0.03, 0.17], "Si 64": [-0.09, -0.06, 0.23], "O 67": [0.0, -0.11, 0.26], "O 68": [0.17, -0.14, 0.39], "O 74": [-0.56, 0.6, 2.81], "H 75": [-0.77, 0.73, 2.99], "O 92": [0.21, 0.04, -0.04], "H 99": [0.85, 0.7, -0.02], "O 100": [-0.09, 0.04, 0.2]}}, "run_times": ["r²SCAN relaxation in VASP (101 atoms): 493 s on 32 vCPUs (AMD EPYC).", "single point in VASP (r²SCAN), 7 runs (99 to 101 atoms): 56 to 403 s each on 32 vCPUs (AMD EPYC, Intel Xeon).", "single points of a free atom or molecule in VASP, in several spin states (r²SCAN), 4 runs (2 atoms): 32 to 94 s each on 16 vCPUs (AMD EPYC).", "a leg of a r²SCAN trajectory in VASP, 6 runs (101 atoms): 1,840 to 4,585 s each on 32 vCPUs (AMD EPYC, Intel Xeon).", "single points in VASP (r²SCAN, r²SCAN+rVV10, PBEsol, RPBE), 2 runs (99 to 101 atoms): 89 to 309 s each on 32 vCPUs (AMD EPYC).", "single points of a free atom or molecule in VASP, in several spin states (r²SCAN, r²SCAN+rVV10, PBEsol, RPBE) (2 atoms): 69 s on 16 vCPUs (AMD EPYC).", "r²SCAN single point in VASP, with Bader's charges by critic2 (101 atoms): 89 s on 32 vCPUs (AMD EPYC).", "single points in VASP (r²SCAN, HSE06), 2 runs (99 to 101 atoms): 323 to 542 s each on 32 vCPUs (AMD EPYC).", "single points of a free atom or molecule in VASP, in several spin states (r²SCAN, HSE06) (2 atoms): 54 s on 16 vCPUs (Intel Xeon)."]}